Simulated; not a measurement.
{"formula": "C12H12N2O4S2", "space_group": "C2/c", "property": "electric field gradients and quadrupole couplings", "method": {"name": "r²SCAN+rVV10", "program": "dft", "known_error": "In our tests on 74 crystals, 83 quadrupole couplings of various elements lay typically 10% from the measured ones, and within 25% four times in five, though small ones can be far off."}, "notes": ["The gradients are for atoms at rest. Vzz is the tensor's principal value of largest size. A coupling is the size of eQVzz/h, for the isotope's tabulated quadrupole moment Q (Stone, IAEA, INDC(NDS)-0833, 2021). A site's number counts its element's sites in the structure's order.", "Our tests had no ²H, and no ¹⁴N in a molecule. Where water or a CH₃, NH₃ or NH₄ group turns, a measured coupling is an average, and can be far smaller.", "The remaining notes are on the crystal's structure and ground state.", "In a crystal of molecules, the gap in r²SCAN+rVV10 was typically 35 to 45% narrower than by G₀W₀ in our tests."], "values": {"sites": {"C1": {"Vzz_1e21_V_per_m2": 3.27, "asymmetry": 0.02}, "C2": {"Vzz_1e21_V_per_m2": 3.09, "asymmetry": 0.06}, "C3": {"Vzz_1e21_V_per_m2": 3.81, "asymmetry": 0.17}, "C4": {"Vzz_1e21_V_per_m2": 2.06, "asymmetry": 0.71}, "C5": {"Vzz_1e21_V_per_m2": 3.33, "asymmetry": 0.75}, "C6": {"Vzz_1e21_V_per_m2": -2.34, "asymmetry": 0.75}, "C7": {"Vzz_1e21_V_per_m2": 5.44, "asymmetry": 0.07}, "H1": {"Vzz_1e21_V_per_m2": 2.81, "asymmetry": 0.1, "isotope": "2H", "quadrupole_coupling_size_MHz": 0.194, "highest_NQR_line_MHz": 0.15}, "H2": {"Vzz_1e21_V_per_m2": 2.85, "asymmetry": 0.05, "isotope": "2H", "quadrupole_coupling_size_MHz": 0.197, "highest_NQR_line_MHz": 0.15}, "H3": {"Vzz_1e21_V_per_m2": 2.82, "asymmetry": 0.04, "isotope": "2H", "quadrupole_coupling_size_MHz": 0.195, "highest_NQR_line_MHz": 0.148}, "H4": {"Vzz_1e21_V_per_m2": 2.97, "asymmetry": 0.21, "isotope": "2H", "quadrupole_coupling_size_MHz": 0.206, "highest_NQR_line_MHz": 0.165}, "H5": {"Vzz_1e21_V_per_m2": 2.71, "asymmetry": 0.11, "isotope": "2H", "quadrupole_coupling_size_MHz": 0.187, "highest_NQR_line_MHz": 0.145}, "H6": {"Vzz_1e21_V_per_m2": 2.68, "asymmetry": 0.1, "isotope": "2H", "quadrupole_coupling_size_MHz": 0.185, "highest_NQR_line_MHz": 0.143}, "H7": {"Vzz_1e21_V_per_m2": 2.78, "asymmetry": 0.11, "isotope": "2H", "quadrupole_coupling_size_MHz": 0.192, "highest_NQR_line_MHz": 0.149}, "O1": {"Vzz_1e21_V_per_m2": -16.1, "asymmetry": 0.11, "isotope": "17O", "quadrupole_coupling_size_MHz": 9.99, "highest_NQR_line_MHz": 2.99}, "O2": {"Vzz_1e21_V_per_m2": 15.8, "asymmetry": 0.29, "isotope": "17O", "quadrupole_coupling_size_MHz": 9.78, "highest_NQR_line_MHz": 2.89}, "N": {"Vzz_1e21_V_per_m2": -6.42, "asymmetry": 0.57, "Vzz_axis": "at 87° to the line to its nearest atom, an H", "isotope": "14N", "quadrupole_coupling_size_MHz": 3.17, "highest_NQR_line_MHz": 2.83}, "S": {"Vzz_1e21_V_per_m2": -20.9, "asymmetry": 0.72, "isotope": "33S", "quadrupole_coupling_size_MHz": 35.0, "highest_NQR_line_MHz": 19.0}}}, "structure": {"cell": {"a": 18.848, "b": 8.288, "c": 8.497, "beta": 97.09}, "sites": [["C", "4e", 0, 0.075, 0.25], ["C", "4e", 0, 0.4121, 0.25], ["C", "8f", 0.0392, 0.1591, 0.3724], ["C", "8f", 0.0418, 0.3275, 0.3694], ["C", "8f", 0.0884, 0.4086, 0.5002], ["C", "8f", 0.1536, 0.3324, 0.0588], ["C", "8f", 0.2234, 0.2924, 0.3066], ["H", "4e", 0, 0.5426, 0.25], ["H", "4e", 0, 0.9442, 0.25], ["H", "8f", 0.0694, 0.0958, 0.47], ["H", "8f", 0.1047, 0.4057, 0.8459], ["H", "8f", 0.1898, 0.1921, 0.3357], ["H", "8f", 0.2296, 0.2531, 0.7416], ["H", "8f", 0.2388, 0.3703, 0.4079], ["O", "8f", 0.1009, 0.3445, 0.6305], ["O", "8f", 0.183, 0.3967, 0.1931], ["N", "8f", 0.1144, 0.4426, 0.9614], ["S", "8f", 0.1607, 0.1436, 1.0028]], "relaxed_in": "r²SCAN+rVV10", "starting_structure": "a measured one from the Crystallography Open Database"}, "ground_state": {"method": "r²SCAN+rVV10", "program": "dft", "energy_above_hull_meV_per_atom": 234, "magnetic_order": "none"}, "notes_on_the_results": {"notes": ["By Löwdin's projections, N's p orbital along the axis of Vzz holds 1.56 electrons, and the two across it 1.25 each on average. These counts move charge from anions to cations, so they compare only between sites with like neighbours, and to about 0.03 electron. In our tests such counts followed large changes of a gradient, but not always those of about 10%."]}, "run_times": {"this_property": ["r²SCAN+rVV10 single point with electric field gradients (64 atoms, 75 k-points): 23 s on 16 vCPUs (AMD EPYC).", "r²SCAN+rVV10 single point (64 atoms, 75 k-points): 54 s on 16 vCPUs (Intel Xeon).", "Together these used 21 vCPU-minutes."]}}